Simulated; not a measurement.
{"material": "amorphous TiO₂ on GaP", "family": "amorphous insulators on silicon, germanium and other cubic channels", "design": {"channel": "GaP", "host": "Ti", "guest": null, "share": 0.3, "nitrogen": 0}, "what": "one periodic stack of amorphous TiO₂ and GaP(001), with two interfaces", "formula": "Ga48Ti40O92P40", "method": "A stack is periodic, with two abrupt interfaces on GaP(001), and has no native oxide, interlayer, hydrogen or fixed charge. Both of the channel's faces end in Ga. The insulator has just enough extra anions to take the electrons of the faces' cut bonds. The insulator was melted and quenched between the faces by the learned potential PET-MAD, with every mass set to 25 u, under restraints that keep the channel whole, its back bonds free of anions, the anions apart and the film unpolarised. Then r²SCAN relaxed it for up to about eight steps at one k-point, with the channel's inner planes held, and lined up the two sides by the potentials at their atoms. The insulator's edges are medians over 6 cells of the glass alone, which PET-MAD quenched and r²SCAN relaxed. They are from PBE0 with 1/ε∞ of exact exchange, in one snapshot of PET-MAD's zero-point and 300 K vibrations. The channel's edges are HSE06's at r²SCAN's lattice, with the valence edge raised as spin–orbit coupling raises r²SCAN's. The code is our DFT code, but for the channel's lattice and spin–orbit shift and the glass's ε∞, which are VASP's.", "check_against_measurements": {"summary": "This method failed its check, against internal photoemission from one group on 12 channels and photoemission from seven groups on silicon. Between channels, a change in the insulator's conduction edge over the channel's valence edge was 0.68 eV off (root mean square), where 0.5 was allowed and predicting no change gives 0.70. A change of insulator was 0.69 eV off for electrons, against 0.64, and 0.87 for holes, against 0.92. Without silica, both were about twice as far off as predicting no change. Against internal photoemission, the conduction edges of insulators other than silica lay 0.5 eV too low on silicon, on average, and 0.5 eV too high on germanium. Barriers for holes were 0.7 eV too high on average, and Al₂O₃'s and HfO₂'s on silicon 0.9 to 2.3 eV too high. Nine of the alloy channels weren't compared, SiGe among them. The channel's gap, which the barrier for electrons subtracts, is unchecked, as are the density, the permittivity and the bonds.", "properties": {}}, "caveats": ["The potential feels no long-range field, and it sets where the ions near the interface end up, and so the interface's dipole. Melting eight pairs again in r²SCAN moved their mean barriers by up to 0.7 eV, and the standard errors leave that out.", "A stack has a gap if r²SCAN gives it over 0.3 eV at its one k-point. The others are averaged in, and the mean is unsound if they are the majority.", "By our own rule, a cell is partly crystallised if its cations' strongest Bragg peak is over half a perfect crystal's. Glassy ones have 0.15 to 0.4 of it, and some lie between.", "The hybrid's gaps of these glasses can miss those of real films by about 2 eV either way. Silica's is 9.9 eV against a measured 8.9 (Afanas'ev and Stesmans, 2000)."], "this_stack": {"electron_barrier_ev": 0.012, "hole_barrier_ev": 2.411, "r2scan_gap_at_one_k_point_ev": 1.184}, "mean_of_all_stacks": {"electron_barrier_ev": -0.018, "hole_barrier_ev": 2.441, "percent_with_a_gap": 100.0}, "partly_crystallised": false, "strongest_bragg_peak_of_the_cations": 0.321, "mean_atom_of_the_channel_faces": {"bonds_to_insulator_anions": 2.188, "bonds_to_insulator_cations": 0.125, "bonds_along_the_face": 0.0, "share_with_under_four_bonds": 0.0}, "largest_force_left_ev_angstrom": 0.078, "quench_ps": 13.8, "structure_from_learned_potential": {"lattice_angstrom": [[10.9, 0.0, 0.0], [0.0, 10.9, 0.0], [0.0, 0.0, 31.336]], "sites_fractional": [["Ga", 0.0178, 0.0271, 0.4418], ["Ga", 0.2307, 0.236, 0.4282], ["Ga", 0.0125, 0.4962, 0.4316], ["Ga", 0.1853, 0.7316, 0.455], ["Ga", 0.5097, 0.9873, 0.4366], ["Ga", 0.726, 0.2094, 0.4396], ["Ga", 0.513, 0.5241, 0.4294], ["Ga", 0.7171, 0.7367, 0.4431], ["P", 0.1214, 0.3699, 0.3851], ["P", 0.3805, 0.1193, 0.3943], ["P", 0.1235, 0.8742, 0.3997], ["P", 0.3653, 0.6339, 0.3928], ["P", 0.6282, 0.3673, 0.3962], ["P", 0.8756, 0.1227, 0.393], ["P", 0.6201, 0.8613, 0.3902], ["P", 0.8717, 0.6297, 0.3978], ["Ga", 0.9921, 0.2449, 0.3463], ["Ga", 0.2508, 0.9942, 0.3508], ["Ga", 0.9974, 0.7529, 0.3515], ["Ga", 0.2554, 0.503, 0.3479], ["Ga", 0.5005, 0.2508, 0.3493], ["Ga", 0.7495, 0.995, 0.3496], ["Ga", 0.4926, 0.7433, 0.3472], ["Ga", 0.7532, 0.4987, 0.351], ["P", 0.125, 0.125, 0.3044], ["P", 0.375, 0.375, 0.3044], ["P", 0.125, 0.625, 0.3044], ["P", 0.375, 0.875, 0.3044], ["P", 0.625, 0.125, 0.3044], ["P", 0.875, 0.375, 0.3044], ["P", 0.625, 0.625, 0.3044], ["P", 0.875, 0.875, 0.3044], ["Ga", 0.0, 0.0, 0.2609], ["Ga", 0.25, 0.25, 0.2609], ["Ga", 0.0, 0.5, 0.2609], ["Ga", 0.25, 0.75, 0.2609], ["Ga", 0.5, 0.0, 0.2609], ["Ga", 0.75, 0.25, 0.2609], ["Ga", 0.5, 0.5, 0.2609], ["Ga", 0.75, 0.75, 0.2609], ["P", 0.125, 0.375, 0.2174], ["P", 0.375, 0.125, 0.2174], ["P", 0.125, 0.875, 0.2174], ["P", 0.375, 0.625, 0.2174], ["P", 0.625, 0.375, 0.2174], ["P", 0.875, 0.125, 0.2174], ["P", 0.625, 0.875, 0.2174], ["P", 0.875, 0.625, 0.2174], ["Ga", 0.0, 0.25, 0.1739], ["Ga", 0.25, 0.0, 0.1739], ["Ga", 0.0, 0.75, 0.1739], ["Ga", 0.25, 0.5, 0.1739], ["Ga", 0.5, 0.25, 0.1739], ["Ga", 0.75, 0.0, 0.1739], ["Ga", 0.5, 0.75, 0.1739], ["Ga", 0.75, 0.5, 0.1739], ["P", 0.125, 0.125, 0.1304], ["P", 0.375, 0.375, 0.1304], ["P", 0.125, 0.625, 0.1304], ["P", 0.375, 0.875, 0.1304], ["P", 0.625, 0.125, 0.1304], ["P", 0.875, 0.375, 0.1304], ["P", 0.625, 0.625, 0.1304], ["P", 0.875, 0.875, 0.1304], ["Ga", 0.9965, 0.0053, 0.0869], ["Ga", 0.2518, 0.2477, 0.0864], ["Ga", 0.0009, 0.5011, 0.0853], ["Ga", 0.2448, 0.755, 0.0868], ["Ga", 0.5009, 0.9987, 0.0863], ["Ga", 0.7502, 0.2528, 0.0843], ["Ga", 0.5054, 0.4942, 0.0893], ["Ga", 0.7515, 0.7528, 0.0857], ["P", 0.1296, 0.375, 0.0412], ["P", 0.3706, 0.1168, 0.043], ["P", 0.1204, 0.8854, 0.0436], ["P", 0.3756, 0.6196, 0.049], ["P", 0.6213, 0.3764, 0.0427], ["P", 0.8766, 0.1256, 0.0394], ["P", 0.6321, 0.8849, 0.0412], ["P", 0.8779, 0.6276, 0.0411], ["Ga", 0.0231, 0.2322, 0.9985], ["Ga", 0.2339, 0.0108, 0.9951], ["Ga", 0.9876, 0.7728, 0.9997], ["Ga", 0.286, 0.475, 0.0027], ["Ga", 0.4969, 0.2329, 0.999], ["Ga", 0.7576, 0.0065, 0.9893], ["Ga", 0.5219, 0.7255, 0.0102], ["Ga", 0.7334, 0.5171, 0.0003], ["O", 0.3843, 0.4902, 0.8685], ["O", 0.9218, 0.4109, 0.4707], ["O", 0.7785, 0.0458, 0.9297], ["O", 0.9127, 0.7629, 0.6751], ["Ti", 0.3772, 0.6133, 0.695], ["O", 0.9223, 0.0015, 0.4883], ["Ti", 0.0639, 0.5091, 0.5858], ["O", 0.9896, 0.2513, 0.5376], ["O", 0.9636, 0.5682, 0.6292], ["O", 0.2687, 0.5305, 0.9462], ["Ti", 0.1892, 0.7923, 0.758], ["O", 0.4507, 0.6343, 0.6423], ["O", 0.1207, 0.6556, 0.5696], ["O", 0.2536, 0.3376, 0.4753], ["O", 0.7894, 0.4422, 0.9516], ["O", 0.3059, 0.9042, 0.9546], ["O", 0.3149, 0.6799, 0.4942], ["O", 0.5808, 0.8863, 0.9458], ["O", 0.5082, 0.7206, 0.5518], ["Ti", 0.9228, 0.9043, 0.7081], ["O", 0.7926, 0.9568, 0.6631], ["O", 0.1626, 0.6029, 0.7733], ["O", 0.1284, 0.1436, 0.4652], ["O", 0.6462, 0.0635, 0.8014], ["O", 0.281, 0.7386, 0.7114], ["O", 0.5719, 0.3809, 0.8161], ["O", 0.3547, 0.9905, 0.866], ["O", 0.999, 0.8332, 0.8898], ["Ti", 0.1031, 0.2103, 0.9072], ["O", 0.8729, 0.982, 0.8474], ["Ti", 0.6231, 0.9365, 0.6792], ["O", 0.592, 0.846, 0.728], ["Ti", 0.1598, 0.4461, 0.7404], ["O", 0.0531, 0.0812, 0.7972], ["O", 0.2268, 0.7309, 0.8875], ["Ti", 0.1537, 0.0947, 0.7359], ["O", 0.8508, 0.2182, 0.7903], ["O", 0.8281, 0.9558, 0.7518], ["O", 0.7455, 0.7722, 0.8924], ["O", 0.6127, 0.5842, 0.8853], ["O", 0.0357, 0.0247, 0.7027], ["Ti", 0.6241, 0.413, 0.8692], ["O", 0.7606, 0.9767, 0.5638], ["O", 0.4605, 0.7916, 0.8851], ["O", 0.4904, 0.6185, 0.7377], ["O", 0.6135, 0.6189, 0.4678], ["O", 0.0916, 0.8101, 0.4975], ["Ti", 0.8265, 0.8841, 0.6049], ["O", 0.2489, 0.2188, 0.5599], ["Ti", 0.768, 0.9976, 0.5034], ["Ti", 0.856, 0.3462, 0.516], ["Ti", 0.1417, 0.2542, 0.5179], ["O", 0.4458, 0.4666, 0.4802], ["O", 0.4521, 0.1149, 0.9478], ["Ti", 0.3607, 0.3993, 0.9173], ["O", 0.3887, 0.4683, 0.5529], ["O", 0.8929, 0.463, 0.5643], ["Ti", 0.2644, 0.7198, 0.9429], ["O", 0.2758, 0.1532, 0.7007], ["Ti", 0.5336, 0.7501, 0.7708], ["O", 0.9903, 0.4403, 0.7905], ["Ti", 0.4224, 0.204, 0.6812], ["Ti", 0.8807, 0.4027, 0.9084], ["Ti", 0.0531, 0.9668, 0.841], ["Ti", 0.8956, 0.6009, 0.6858], ["Ti", 0.2856, 0.547, 0.8243], ["O", 0.7411, 0.2806, 0.8904], ["O", 0.9646, 0.5576, 0.9092], ["Ti", 0.8082, 0.0569, 0.7973], ["O", 0.7629, 0.7238, 0.5976], ["Ti", 0.3889, 0.8083, 0.5219], ["O", 0.1418, 0.5414, 0.8522], ["Ti", 0.9746, 0.605, 0.7745], ["Ti", 0.2795, 0.4927, 0.4996], ["Ti", 0.5641, 0.5222, 0.5227], ["Ti", 0.6407, 0.1705, 0.9194], ["Ti", 0.5746, 0.7271, 0.9229], ["O", 0.9249, 0.6681, 0.8302], ["O", 0.9824, 0.8776, 0.5877], ["O", 0.5261, 0.3247, 0.9084], ["O", 0.8406, 0.6179, 0.7437], ["O", 0.7889, 0.4767, 0.8569], ["O", 0.4008, 0.2908, 0.6317], ["O", 0.3956, 0.361, 0.9783], ["O", 0.6292, 0.5406, 0.5839], ["O", 0.4324, 0.9147, 0.482], ["O", 0.4335, 0.6985, 0.9588], ["O", 0.1196, 0.2731, 0.7541], ["Ti", 0.001, 0.2763, 0.8017], ["O", 0.1332, 0.1291, 0.9691], ["O", 0.1551, 0.4292, 0.5366], ["O", 0.6452, 0.647, 0.9771], ["O", 0.3068, 0.4151, 0.7871], ["O", 0.7824, 0.2071, 0.4959], ["O", 0.7572, 0.5368, 0.6595], ["O", 0.0133, 0.2849, 0.8625], ["O", 0.6412, 0.0697, 0.4606], ["O", 0.8773, 0.8694, 0.9679], ["O", 0.1075, 0.0574, 0.884], ["O", 0.7347, 0.8439, 0.487], ["Ti", 0.1113, 0.815, 0.5533], ["O", 0.3623, 0.6939, 0.8066], ["Ti", 0.0474, 0.6598, 0.8764], ["O", 0.657, 0.6986, 0.8066], ["Ti", 0.7511, 0.6454, 0.8497], ["O", 0.1679, 0.8478, 0.8211], ["O", 0.144, 0.5662, 0.4611], ["O", 0.6815, 0.4196, 0.5174], ["O", 0.6531, 0.1748, 0.9787], ["O", 0.5299, 0.0739, 0.6781], ["Ti", 0.4458, 0.9724, 0.9214], ["Ti", 0.4949, 0.0443, 0.8263], ["Ti", 0.8517, 0.8975, 0.9069], ["O", 0.2301, 0.955, 0.751], ["O", 0.119, 0.7152, 0.9679], ["O", 0.2491, 0.2861, 0.9034], ["O", 0.5834, 0.8452, 0.6343], ["O", 0.4134, 0.1747, 0.804], ["O", 0.2724, 0.8684, 0.5576], ["O", 0.5713, 0.0572, 0.8808], ["Ti", 0.5644, 0.6939, 0.6057], ["O", 0.4594, 0.8908, 0.8029], ["O", 0.2809, 0.4749, 0.7033], ["Ti", 0.3366, 0.8292, 0.8461], ["O", 0.1783, 0.4282, 0.6177], ["Ti", 0.45, 0.3215, 0.7812], ["O", 0.9851, 0.2946, 0.9434], ["Ti", 0.7952, 0.5556, 0.6034], ["Ti", 0.3063, 0.3566, 0.5891], ["O", 0.0302, 0.5183, 0.7131], ["O", 0.0269, 0.7909, 0.7483], ["O", 0.483, 0.2971, 0.7259]]}, "structure_after_r2scan": {"lattice_angstrom": [[10.9, 0.0, 0.0], [0.0, 10.9, 0.0], [0.0, 0.0, 31.336]], "sites_fractional": [["Ga", 0.0174, 0.0276, 0.4416], ["Ga", 0.2293, 0.2363, 0.4286], ["Ga", 0.0123, 0.4974, 0.4321], ["Ga", 0.1944, 0.7311, 0.4512], ["Ga", 0.5076, 0.99, 0.4353], ["Ga", 0.7254, 0.2114, 0.4382], ["Ga", 0.513, 0.5257, 0.4298], ["Ga", 0.716, 0.7359, 0.4434], ["P", 0.1202, 0.3704, 0.3853], ["P", 0.3791, 0.1218, 0.3937], ["P", 0.1237, 0.8773, 0.3984], ["P", 0.3653, 0.6357, 0.3928], ["P", 0.6272, 0.3692, 0.3959], ["P", 0.8755, 0.1231, 0.3924], ["P", 0.6195, 0.8611, 0.3902], ["P", 0.8719, 0.6311, 0.3981], ["Ga", 0.9923, 0.2449, 0.3461], ["Ga", 0.2503, 0.9956, 0.3502], ["Ga", 0.9979, 0.7534, 0.3513], ["Ga", 0.2548, 0.5029, 0.348], ["Ga", 0.5003, 0.2513, 0.349], ["Ga", 0.7492, 0.9946, 0.3495], ["Ga", 0.4928, 0.7441, 0.3469], ["Ga", 0.7534, 0.4994, 0.3511], ["P", 0.125, 0.125, 0.3044], ["P", 0.375, 0.375, 0.3044], ["P", 0.125, 0.625, 0.3044], ["P", 0.375, 0.875, 0.3044], ["P", 0.625, 0.125, 0.3044], ["P", 0.875, 0.375, 0.3044], ["P", 0.625, 0.625, 0.3044], ["P", 0.875, 0.875, 0.3044], ["Ga", 0.0, 0.0, 0.2609], ["Ga", 0.25, 0.25, 0.2609], ["Ga", 0.0, 0.5, 0.2609], ["Ga", 0.25, 0.75, 0.2609], ["Ga", 0.5, 0.0, 0.2609], ["Ga", 0.75, 0.25, 0.2609], ["Ga", 0.5, 0.5, 0.2609], ["Ga", 0.75, 0.75, 0.2609], ["P", 0.125, 0.375, 0.2174], ["P", 0.375, 0.125, 0.2174], ["P", 0.125, 0.875, 0.2174], ["P", 0.375, 0.625, 0.2174], ["P", 0.625, 0.375, 0.2174], ["P", 0.875, 0.125, 0.2174], ["P", 0.625, 0.875, 0.2174], ["P", 0.875, 0.625, 0.2174], ["Ga", 0.0, 0.25, 0.1739], ["Ga", 0.25, 0.0, 0.1739], ["Ga", 0.0, 0.75, 0.1739], ["Ga", 0.25, 0.5, 0.1739], ["Ga", 0.5, 0.25, 0.1739], ["Ga", 0.75, 0.0, 0.1739], ["Ga", 0.5, 0.75, 0.1739], ["Ga", 0.75, 0.5, 0.1739], ["P", 0.125, 0.125, 0.1304], ["P", 0.375, 0.375, 0.1304], ["P", 0.125, 0.625, 0.1304], ["P", 0.375, 0.875, 0.1304], ["P", 0.625, 0.125, 0.1304], ["P", 0.875, 0.375, 0.1304], ["P", 0.625, 0.625, 0.1304], ["P", 0.875, 0.875, 0.1304], ["Ga", 0.9969, 0.0037, 0.086], ["Ga", 0.25, 0.2492, 0.0863], ["Ga", 0.9995, 0.5023, 0.0852], ["Ga", 0.2445, 0.7551, 0.087], ["Ga", 0.4997, 0.0, 0.0863], ["Ga", 0.7495, 0.2537, 0.0846], ["Ga", 0.5042, 0.495, 0.0893], ["Ga", 0.7512, 0.7539, 0.0852], ["P", 0.1279, 0.3769, 0.0405], ["P", 0.369, 0.1186, 0.0421], ["P", 0.121, 0.8826, 0.041], ["P", 0.3748, 0.6207, 0.0486], ["P", 0.6205, 0.3784, 0.0418], ["P", 0.8759, 0.1272, 0.0387], ["P", 0.6312, 0.8878, 0.0403], ["P", 0.8777, 0.6295, 0.0393], ["Ga", 0.0212, 0.2348, 0.9976], ["Ga", 0.2322, 0.0148, 0.9938], ["Ga", 0.9854, 0.7742, 0.9961], ["Ga", 0.2839, 0.4783, 0.0024], ["Ga", 0.4942, 0.2383, 0.9985], ["Ga", 0.7495, 0.017, 0.9886], ["Ga", 0.5193, 0.7288, 0.0099], ["Ga", 0.7301, 0.5211, 0.999], ["O", 0.365, 0.5019, 0.8673], ["O", 0.9208, 0.4163, 0.4722], ["O", 0.7748, 0.0533, 0.9281], ["O", 0.9199, 0.7605, 0.6813], ["Ti", 0.3782, 0.6216, 0.6943], ["O", 0.9202, 0.9984, 0.4874], ["Ti", 0.0616, 0.5162, 0.5843], ["O", 0.9878, 0.2529, 0.538], ["O", 0.9627, 0.5914, 0.626], ["O", 0.2664, 0.5383, 0.946], ["Ti", 0.1976, 0.8055, 0.7577], ["O", 0.4551, 0.6437, 0.6422], ["O", 0.1194, 0.6579, 0.564], ["O", 0.2512, 0.3384, 0.4755], ["O", 0.781, 0.4447, 0.9496], ["O", 0.3026, 0.9102, 0.9521], ["O", 0.3163, 0.6835, 0.4942], ["O", 0.5777, 0.8948, 0.9441], ["O", 0.5, 0.7488, 0.5543], ["Ti", 0.9349, 0.9079, 0.709], ["O", 0.7994, 0.9592, 0.66], ["O", 0.1494, 0.6088, 0.765], ["O", 0.1272, 0.1442, 0.4653], ["O", 0.642, 0.0731, 0.7983], ["O", 0.2837, 0.7488, 0.71], ["O", 0.5669, 0.3916, 0.8154], ["O", 0.3539, 0.9964, 0.8644], ["O", 0.9961, 0.8439, 0.8891], ["Ti", 0.1031, 0.2132, 0.9068], ["O", 0.871, 0.9872, 0.8447], ["Ti", 0.6327, 0.9494, 0.6782], ["O", 0.5957, 0.8557, 0.7264], ["Ti", 0.1523, 0.4419, 0.735], ["O", 0.06, 0.0847, 0.7967], ["O", 0.2326, 0.7308, 0.8861], ["Ti", 0.1664, 0.098, 0.7308], ["O", 0.8575, 0.2201, 0.7885], ["O", 0.8278, 0.9687, 0.7486], ["O", 0.74, 0.7804, 0.8922], ["O", 0.6086, 0.5892, 0.8842], ["O", 0.046, 0.0314, 0.6986], ["Ti", 0.6272, 0.4193, 0.8678], ["O", 0.7526, 0.9865, 0.5617], ["O", 0.4604, 0.7946, 0.8836], ["O", 0.4931, 0.6265, 0.7368], ["O", 0.6161, 0.6154, 0.4688], ["O", 0.0902, 0.8081, 0.492], ["Ti", 0.8224, 0.8951, 0.6023], ["O", 0.2484, 0.2237, 0.5605], ["Ti", 0.7645, 0.0012, 0.5016], ["Ti", 0.8549, 0.3458, 0.5166], ["Ti", 0.1405, 0.2569, 0.5183], ["O", 0.4423, 0.4676, 0.4796], ["O", 0.4511, 0.1232, 0.9453], ["Ti", 0.3586, 0.4065, 0.9167], ["O", 0.3881, 0.4704, 0.5526], ["O", 0.8899, 0.4671, 0.5653], ["Ti", 0.2641, 0.7258, 0.9416], ["O", 0.2862, 0.1535, 0.6945], ["Ti", 0.5367, 0.7596, 0.7682], ["O", 0.0114, 0.4288, 0.786], ["Ti", 0.4324, 0.2156, 0.6795], ["Ti", 0.8775, 0.4042, 0.908], ["Ti", 0.0521, 0.9711, 0.8405], ["Ti", 0.9081, 0.594, 0.6877], ["Ti", 0.2761, 0.5581, 0.8223], ["O", 0.7381, 0.2844, 0.8877], ["O", 0.9682, 0.5514, 0.9103], ["Ti", 0.8052, 0.062, 0.7955], ["O", 0.7574, 0.7343, 0.6005], ["Ti", 0.3797, 0.8193, 0.5211], ["O", 0.1202, 0.5726, 0.8439], ["Ti", 0.9907, 0.5951, 0.7888], ["Ti", 0.2781, 0.4955, 0.4989], ["Ti", 0.5649, 0.5165, 0.5231], ["Ti", 0.6353, 0.178, 0.9178], ["Ti", 0.5747, 0.7337, 0.9226], ["O", 0.9172, 0.6808, 0.8368], ["O", 0.9757, 0.8797, 0.5833], ["O", 0.5233, 0.3356, 0.9067], ["O", 0.8797, 0.6086, 0.7479], ["O", 0.7899, 0.4841, 0.8559], ["O", 0.4073, 0.3023, 0.6304], ["O", 0.3933, 0.3664, 0.9769], ["O", 0.6306, 0.5584, 0.5801], ["O", 0.4226, 0.9202, 0.4794], ["O", 0.4307, 0.7075, 0.9583], ["O", 0.1298, 0.2652, 0.7506], ["Ti", 0.0123, 0.2621, 0.8003], ["O", 0.132, 0.1333, 0.9678], ["O", 0.1519, 0.4314, 0.5356], ["O", 0.6422, 0.6524, 0.9755], ["O", 0.302, 0.4252, 0.7866], ["O", 0.7866, 0.2073, 0.4936], ["O", 0.7676, 0.5355, 0.661], ["O", 0.0185, 0.2843, 0.8603], ["O", 0.6391, 0.073, 0.459], ["O", 0.8731, 0.8741, 0.966], ["O", 0.1079, 0.0606, 0.8837], ["O", 0.7292, 0.8469, 0.4862], ["Ti", 0.1026, 0.8181, 0.5481], ["O", 0.3482, 0.7037, 0.8019], ["Ti", 0.0469, 0.6736, 0.8849], ["O", 0.6596, 0.7057, 0.8041], ["Ti", 0.7468, 0.6542, 0.8494], ["O", 0.1706, 0.8574, 0.8216], ["O", 0.1489, 0.5663, 0.4592], ["O", 0.6761, 0.4088, 0.5182], ["O", 0.6497, 0.1776, 0.9772], ["O", 0.5475, 0.0927, 0.6765], ["Ti", 0.4435, 0.9795, 0.9198], ["Ti", 0.4932, 0.053, 0.8242], ["Ti", 0.8464, 0.9063, 0.9072], ["O", 0.2473, 0.965, 0.7511], ["O", 0.1007, 0.7211, 0.9554], ["O", 0.2483, 0.2921, 0.9032], ["O", 0.5819, 0.8628, 0.634], ["O", 0.4084, 0.182, 0.8024], ["O", 0.2572, 0.8803, 0.5543], ["O", 0.5694, 0.0659, 0.8786], ["Ti", 0.5648, 0.7102, 0.605], ["O", 0.4616, 0.8955, 0.8023], ["O", 0.285, 0.4836, 0.7023], ["Ti", 0.339, 0.8363, 0.8448], ["O", 0.1774, 0.4387, 0.6166], ["Ti", 0.4445, 0.3314, 0.7809], ["O", 0.98, 0.2941, 0.9418], ["Ti", 0.7985, 0.565, 0.6049], ["Ti", 0.3041, 0.3625, 0.589], ["O", 0.0329, 0.4781, 0.6991], ["O", 0.037, 0.8254, 0.7498], ["O", 0.4807, 0.3093, 0.7258]]}, "definitions": "The barrier for holes is the channel's valence edge less the insulator's, and that for electrons is the insulator's conduction edge less the channel's. By our own rule, the glass's valence edge passes over one filled level for every 20 anions, which in oxides usually puts it 0.2 to 0.7 eV under the highest, and with nitrogen can put it further. Its conduction edge passes over up to as many empty levels that are spread over fewer than ten atoms.", "run_times": ["r²SCAN and HSE06 on the channel's crystal in our DFT code (8 atoms): 15 s on 16 vCPUs (AMD EPYC).", "melt, quench and vibrations of the glass with PET-MAD, 6 runs (105 atoms): 1,273 to 3,228 s each on 4 vCPUs (AMD EPYC, Intel Xeon).", "r²SCAN relaxation of the glass in our DFT code, 6 runs (105 atoms): 143 to 1,404 s each on 16 vCPUs (AMD EPYC, Intel Xeon).", "levels of the glass in our DFT code, once with HSE06 and twice with dielectric-dependent PBE0, 6 runs (105 atoms): 282 to 732 s each on 16 vCPUs (AMD EPYC).", "melt and quench of the insulator on the channel with PET-MAD, 10 runs (220 atoms): 542 to 1,362 s each on 16 vCPUs (Intel Xeon).", "r²SCAN relaxation of the stack in our DFT code, 10 runs (220 atoms): 165 to 493 s each on 16 vCPUs (AMD EPYC, Intel Xeon)."]}